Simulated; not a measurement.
{"formula": "C10H13NaO9", "space_group": "P-1", "property": "orbital make-up of the electronic states", "method": {"name": "r²SCAN+rVV10, with Löwdin's projections of the states", "program": "our DFT code", "known_error": "In our tests on 61 crystals, our DFT code and VASP agreed within 0.05 eV on a centre and 1 point on a share nine times in ten, but another choice of orbitals often changes a share by 10 to 60% of itself, and typically moves a centre by 0.1 eV, or by 0.3 for an early metal's d and 0.7 for a metal's p."}, "notes": ["Our DFT code projects the states on free atoms' orbitals, made orthogonal by Löwdin's method, and our own script averages over energy, so counts and shares are approximate.", "A shell's centre is the mean energy of the middle 80% of its filled states, over all its element's atoms, and its marks are the means around their 10% and 90% points. Its count includes its share of the bonds, so a formally empty shell has one too.", "What a shell has below the lowest energy that is counted, as in the 2s bands of N, O and F, is left out, so its count can be short.", "Energies are from the valence-band top, and states are counted down to −12 eV. A shell may have gaps between its marks, so its centre is a mean and needn't be a level. Weight in a distant band can pull a mark far out, and the centre too.", "The shares of the highest filled and the lowest empty state are means over any states that are degenerate with them. Those within 0.3 eV can differ, since a flatter band nearby can outweigh that state.", "The rest of the states lies in shells that aren't named, such as most elements' outer s, or in no orbital, as between the atoms. Most metals' empty p shells aren't projected on, so their neighbours' counts and shares take in part of that weight.", "The remaining notes are on the crystal's structure and ground state.", "The gap in r²SCAN+rVV10 is typically 20 to 30% too narrow, by our tests."], "caution": "The crystal's structure or ground state is in some doubt; see the notes after the results.", "structure": {"cell": {"a": 5.141, "b": 9.754, "c": 13.147, "alpha": 112.18, "beta": 96.4, "gamma": 103.27}, "sites": [["Na", "2i", 0.1623, 0.3756, 0.4792], ["H", "2i", 0.0852, 0.2315, 0.891], ["H", "2i", 0.1315, 0.8566, 0.4708], ["H", "2i", 0.1261, 0.1885, 0.628], ["H", "2i", 0.0829, 0.3429, 0.1043], ["H", "2i", 0.1111, 0.6515, 0.327], ["H", "2i", 0.1716, 0.6796, 0.1432], ["H", "2i", 0.1744, 0.8286, 0.8], ["H", "2i", 0.2626, 0.9313, 0.0487], ["H", "2i", 0.2999, 0.572, 0.9011], ["H", "2i", 0.2896, 0.2088, 0.0697], ["H", "2i", 0.5219, 0.8453, 0.0856], ["H", "2i", 0.4467, 0.12, 0.399], ["H", "2i", 0.4964, 0.5647, 0.1345], ["C", "2i", 0.1282, 0.7761, 0.1308], ["C", "2i", 0.1621, 0.0595, 0.2526], ["C", "2i", 0.2832, 0.3264, 0.1119], ["C", "2i", 0.3348, 0.6541, 0.7326], ["C", "2i", 0.3035, 0.936, 0.2191], ["C", "2i", 0.3317, 0.8723, 0.0965], ["C", "2i", 0.3528, 0.5245, 0.3136], ["C", "2i", 0.4736, 0.061, 0.6965], ["C", "2i", 0.4779, 0.545, 0.8716], ["C", "2i", 0.468, 0.4178, 0.23], ["O", "2i", -0.0191, 0.0571, 0.1798], ["O", "2i", 0.0098, 0.2298, 0.5892], ["O", "2i", 0.2018, 0.6043, 0.6359], ["O", "2i", 0.1767, 0.5741, 0.2668], ["O", "2i", 0.2376, 0.1616, 0.3541], ["O", "2i", 0.3143, 0.7738, 0.8168], ["O", "2i", 0.3522, 0.1598, 0.7187], ["O", "2i", 0.4147, 0.9457, 0.5961], ["O", "2i", 0.4059, 0.5614, 0.4153]], "relaxed_in": "r²SCAN+rVV10", "starting_structure": "a measured one from the Crystallography Open Database"}, "values": {"filled_shells": {"H 1s": {"electrons_per_atom": 0.6, "centre_eV": -5.97, "lower_mark_eV": -9.9, "upper_mark_eV": -2.3}, "C 2p": {"electrons_per_atom": 2.6, "centre_eV": -4.63, "lower_mark_eV": -9.8, "upper_mark_eV": -1.0}, "O 2p": {"electrons_per_atom": 4.8, "centre_eV": -3.24, "lower_mark_eV": -7.7, "upper_mark_eV": -0.4}}, "shares_within_0.3_eV_of_the_valence_band_top_percent": {"O 2p": 90, "C 2p": 7, "H 1s": 1, "the rest": 2}, "shares_within_0.3_eV_of_the_conduction_band_bottom_percent": {"C 2p": 62, "O 2p": 30, "H 1s": 1, "the rest": 8}, "shares_of_the_highest_filled_state_percent": {"O 2p": 87, "C 2p": 10, "H 1s": 1, "the rest": 2}, "shares_of_the_lowest_empty_state_percent": {"C 2p": 62, "O 2p": 25, "H 1s": 2, "the rest": 11}}, "ground_state": {"method": "r²SCAN+rVV10", "program": "our DFT code", "energy_above_hull_meV_per_atom": 167, "magnetic_order": "none"}, "notes_on_the_results": {"notes": ["The remaining notes are on the crystal's structure and ground state.", "The crystal's relaxation moved far from the starting structure.", "Its volume ends 7% smaller than in the measured structure from which it began. The calculation leaves out thermal and zero-point expansion."]}, "run_times": {"this_property": ["Our DFT code, r²SCAN+rVV10 single point with density of states (66 atoms, 45 k-points, 385-point k-mesh for the density of states): 2.1 min on 16 vCPUs (AMD EPYC)."]}}